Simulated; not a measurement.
{"formula": "AgCdAlTe3", "space_group": "Cm", "property": "point defect", "of": {"defect": "N on Te's site", "site": ["Te", "2a", 0.1602, 0, 0.8833]}, "method": {"name": "r²SCAN+rVV10 supercell at one k-point, searched from several starting structures in PBEsol, corrected for its size, and set against HSE06's band edges", "program": "VASP 6.6.1, with our DFT code for the band edges and the permittivity, and pydefect 0.10.1 for the correction", "known_error": "Twenty-four acceptors' levels were 0.26 eV from measured ones on average, and mostly too deep; formation energies were 0.5 eV off for Schottky and Frenkel pairs, nearly all in halides, and a like calculation of neutral oxygen vacancies was 0.8 eV off."}, "notes": ["N₂ is taken as no richer than at 1000 K and 1 bar, and all else is at 0 K.", "Only the nearest neighbours are listed, so longer bonds may be left out.", "The remaining notes are on the crystal's structure and ground state.", "r²SCAN+rVV10 puts Cu's and Ag's filled d levels too high, so such a compound's gap is typically 0.6 to 1.1 eV too narrow, and can close."], "caution": "Some of these results are doubtful; see the notes after them.", "structure": {"cell": {"a": 14.828, "b": 4.427, "c": 6.434, "beta": 115.74}, "sites": [["Ag", "2a", 0, 0, 0], ["Cd", "2a", 0.3283, 0, 0.3257], ["Al", "2a", 0.6595, 0, 0.6421], ["Te", "2a", 0.1602, 0, 0.8833], ["Te", "2a", 0.5014, 0, 0.2558], ["Te", "2a", 0.8242, 0, 0.5899]], "relaxed_in": "r²SCAN+rVV10", "starting_structure": "a calculated one, made by putting other elements into a structure from the Materials Project or the Crystallography Open Database and relaxing it with the learned potential PET-OMat"}, "values": {"host_band_gap_eV": 1.32, "stable_charges": [0, -1], "further_charges_may_be_stable": true, "transition_levels": [{"charges": "0/-1", "above_valence_band_eV": null, "below_conduction_band_eV": null}], "formation_energy_with_fermi_level_at_valence_band_top_eV": {"0": null, "-1": 3.57}, "formation_energy_with_fermi_level_in_mid_gap_eV": 2.91, "growth_for_these_energies": {"favours_the_defect": "most", "chemical_potentials_from_elements_at_0_K_eV": {"N": -1.89, "Te": 0.0}, "in_equilibrium_with": ["the phases into which the crystal would decompose, in its place", "elemental Te", "solid AgAlTe₂ from the Materials Project", "solid Ag₂Te from the Materials Project", "solid AlN from the Materials Project"]}}, "ground_state": {"method": "r²SCAN+rVV10", "program": "our DFT code", "energy_above_hull_meV_per_atom": 20, "magnetic_order": "none"}, "notes_on_the_results": {"notes": ["Charges from +1 to −1 were calculated, in a supercell of 48 atoms whose images lie 10.9 Å apart. There, at one mean-value k-point, away from Γ, VASP relaxed twelve defect structures with PBEsol, and then, with r²SCAN+rVV10, the best at each charge that the defect held. A relaxation stops, often at its first step in the second functional, once it is predicted to gain under 4 meV more in the first or 8 meV in the second, and that gain is counted. One that runs out of steps may have up to 50 meV left. The size correction (after Kumagai and Oba) uses a static permittivity of 9.8 to 10.3 by axis. Of three sites it is on the one that is lowest at a charge of −1, by 0.37 and 0.59 eV in PBEsol. Its other charges were started only there, and on another site its levels may differ.", "Aligned by the mean electrostatic potential, HSE06's valence-band top lies 0.30 eV below r²SCAN+rVV10's, and its conduction-band bottom 0.12 eV above r²SCAN+rVV10's, whose gap is 0.91 eV with the supercell's settings. These values leave out spin–orbit coupling, which narrows the ground state's gap by 0.07 eV. Unless it is said below, a deep level stays put while those edges move, so its depth changes by that edge's shift.", "The level (0/−1) isn't settled: at a charge of 0, the search for a trapped hole found only one that has at most a quarter of its orbital on any one atom, and whose depth this method can't give. It isn't known whether the defect can turn positive.", "At a charge of −1, it has 2 Al at 1.87 Å, 1 Cd at 2.29 Å and 1 Ag at 2.34 Å, where Te had 2 Al at 2.70 Å, 1 Ag at 2.79 Å and 1 Cd at 2.86 Å, and lies 0.3 Å off the site, and one Ag atom has moved 0.7 Å towards the defect's site.", "These energies put the crystal 20 meV per atom above its competing phases of other formulas, which is within the functional's error, so it is taken as level with them, which narrows the chemical potentials' range or fixes them.", "These further numbers aren't settled. At a charge of 0 the search for a trapped hole found one that is bound by 0.01 eV, but only 20% of it lies on its leading atom. The distortion that traps the hole costs 0.13 eV, so that its light would peak at 1.19 eV.", "These numbers aren't settled, and are only for information. With the Fermi level at the valence-band top, the formation energy came out at 3.48 eV or less at a charge of 0. A bound isn't a run's energy, but that of the next charge with a weakly bound carrier added.", "With the Fermi level at the valence-band top, the formation energy is 5.51 eV at a charge of +1. By these runs that charge is never stable, and in a larger cell the defect may not keep it."]}, "run_times": {"this_property": ["Our DFT code, r²SCAN single point, 2 runs (6 atoms): 5 s (48 k-points) and 29 s (192 k-points) on 4 vCPUs.", "Our DFT code, r²SCAN single point with band energies (6 atoms, 135 k-points, bands at 164 k-points): 17 s on 16 vCPUs (Intel Xeon).", "Our DFT code, r²SCAN single point with band energies (6 atoms, 135 k-points, bands at 21 k-points): 22 s on 4 vCPUs (Intel Xeon Platinum 8488C).", "Our DFT code, HSE06 single point with band energies (6 atoms, 72 k-points, bands at 2 k-points): 77 s on 16 vCPUs (AMD EPYC).", "Our DFT code, HSE06 single point (6 atoms, 72 k-points): 59 s on 16 vCPUs (AMD EPYC).", "Our DFT code, r²SCAN single point with band energies (6 atoms, 135 k-points, bands at 4 k-points): 14 s on 4 vCPUs (AMD EPYC).", "Our DFT code, r²SCAN DFPT Γ-point phonons, permittivity and Born charges with their ground state (6 atoms, 135 k-points, further k-points of its own for the field's response): 66 s on 16 vCPUs (AMD EPYC).", "pydefect, finite-size charge corrections, 14 runs: 1 to 4 s each on 4 vCPUs (AMD EPYC), summing to 31 s.", "Its runs, timed or not, include those on the perfect crystal, and any on an element, but not those behind its hull of competing phases."]}}